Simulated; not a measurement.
{"formula": "Zr2Pt2GaSb", "space_group": "I-42d", "property": "point defect", "of": {"defect": "Ga vacancy"}, "method": {"name": "HSE06 supercell at one k-point, with the atoms held where r²SCAN left them after a search in PBEsol, and corrected for its size", "program": "VASP 6.6.1, with our DFT code for the band gap and the permittivities, and pydefect 0.10.1 for the correction"}, "notes": ["Each charge's spin was chosen at a k-point that splits degenerate levels, and in PBEsol unless another came close there, so a higher one may be the true one.", "The remaining notes are on the crystal's structure and ground state.", "In an intermetallic compound, boride, carbide or silicide of a transition metal, the gap in r²SCAN can be too wide as well as too narrow.", "With spin–orbit coupling a gap in r²SCAN is usually too narrow, so it needn't be nearer the real one than the gap without."], "caution": "Some of these results are doubtful; see the notes after them.", "values": {"host_band_gap_eV": 1.4, "stable_charges": [1, 0, -1, -2, -3], "transition_levels": [{"charges": "+1/0", "above_valence_band_eV": 0.44, "below_conduction_band_eV": 0.96}, {"charges": "0/-1", "above_valence_band_eV": 0.85, "below_conduction_band_eV": 0.55}, {"charges": "-1/-2", "above_valence_band_eV": 0.9, "below_conduction_band_eV": 0.5}, {"charges": "-2/-3", "above_valence_band_eV": 1.07, "below_conduction_band_eV": 0.33}]}, "structure": {"cell": {"a": 6.292, "c": 12.567}, "sites": [["Zr", "8c", 0, 0, 0.2446], ["Pt", "8d", 0.2443, 0.25, 0.125], ["Ga", "4a", 0, 0, 0], ["Sb", "4b", 0, 0, 0.5]], "relaxed_in": "r²SCAN", "starting_structure": "a calculated one from the Open Quantum Materials Database"}, "ground_state": {"method": "r²SCAN", "program": "our DFT code", "energy_above_hull_meV_per_atom": 0, "magnetic_order": "none"}, "notes_on_the_results": {"notes": ["Charges from +3 to −3 were calculated, in a supercell of 60 atoms whose images lie 11.8 Å apart. There, at one mean-value k-point, away from Γ, VASP relaxed 17 defect structures with PBEsol, and then, with r²SCAN, the best at each charge that the defect held. A relaxation stops, often at its first step in the second functional, once it is predicted to gain under 4 meV more in the first or 8 meV in the second, and that gain is counted. One that runs out of steps may have up to 50 meV left. The size correction (after Kumagai and Oba) uses a static permittivity of 20.", "VASP then ran HSE06 on seven of the defect's structures and on the perfect cell, with the atoms held. Those are the states that were stable in r²SCAN or might become so, and the hybrid hasn't tested any other charge. The valence-band top is the perfect cell's highest level, moved by r²SCAN's step from its k-point to the true top, and the gap of 1.4 eV is HSE06's by our DFT code. These values leave out spin–orbit coupling, which narrows the ground state's gap by 0.13 eV.", "A carrier is widely spread in the hybrid. In so small a cell its exchange with itself and the size correction then make its level too deep, so that isn't settled.", "A charge of +2 or +3 isn't counted, since its last carriers are probably the band's own, which only so small a cell holds near the defect.", "As the Fermi level rises through the gap, the defect's charge seems to go from +3 to +2, then +1, then 0, then −1, then −2, then −3. (+3/+2) isn't settled, and came out 0.17 eV above the valence-band top and 1.23 eV below the conduction-band bottom. (+2/+1) isn't settled, and came out 0.27 eV above the valence-band top and 1.13 eV below the conduction-band bottom. (+1/0) lies 0.44 eV above the valence-band top and 0.96 eV below the conduction-band bottom. (0/−1) lies 0.85 eV above the valence-band top and 0.55 eV below the conduction-band bottom. (−1/−2) lies 0.90 eV above the valence-band top and 0.50 eV below the conduction-band bottom. (−2/−3) lies 1.07 eV above the valence-band top and 0.33 eV below the conduction-band bottom.", "Counting from the valence-band top, the study from r²SCAN's energies, in the same gap, has (0/−1) at 0.80 eV; (−1/−2) at 0.92 eV; (−2/−3) at 1.08 eV. Not all of that study's levels are settled.", "At a charge of +1, with two unpaired electrons and 64% of the atoms' spin on six Zr and two Pt, its 4 nearest Pt (at first 2.70 Å away) move about 0.05 Å outwards, and its 6 nearest Zr (at first 3.07 to 3.15 Å away) move by under 0.05 Å on average. At a charge of 0, with three unpaired electrons, its 4 nearest Pt (at first 2.70 Å away) move about 0.05 Å outwards, and its 6 nearest Zr (at first 3.07 to 3.15 Å away) move by under 0.05 Å on average. At a charge of +2, with one unpaired electron and 55% of the atoms' spin on four Zr and one Pt, its 4 nearest Pt (at first 2.70 Å away) move about 0.05 Å outwards, and its 6 nearest Zr (at first 3.07 to 3.15 Å away) move about 0.05 Å outwards. At a charge of −1, with two unpaired electrons, its 4 nearest Pt (at first 2.70 Å away) move about 0.1 Å outwards, and its 6 nearest Zr (at first 3.07 to 3.15 Å away) move about 0.05 Å inwards. At a charge of +3, its 4 nearest Pt (at first 2.70 Å away) move about 0.05 Å outwards, and its 6 nearest Zr (at first 3.07 to 3.15 Å away) move about 0.05 Å outwards.", "At a charge of +3 and +2 a carrier has a wide orbital, which in so small a cell gains up to 0.11 eV too much by exchange with itself, so it may be bound that much less.", "This method has missed carriers that trap themselves on low-spin Co in its oxides, so it may miss one on Pt here, and a level near a band edge may in truth be deeper. That near the valence-band top, and at so high a charge, (+3/+2) and (+2/+1) may not lie in the gap at all, given the error of the correction for the cell's size.", "The charges −1 and −2 are stable by 0.09 eV at most, which is within this method's error, so they may not all be stable."], "on_the_method": {"known_error": "This sort of defect wasn't checked systematically, but donors' levels deeper than 0.1 eV were 0.3 eV from measured ones on average, and anion vacancies' 0.5 eV."}}, "run_times": {"this_property": ["Our DFT code, r²SCAN single point (12 atoms, 36 k-points): 10 s on 4 vCPUs (AMD EPYC).", "Our DFT code, HSE06 single point with band energies (12 atoms, 75 k-points, bands at 2 k-points): 2.3 min on 16 vCPUs (AMD EPYC).", "Our DFT code, r²SCAN single point with band energies (12 atoms, 75 k-points, bands at 4 k-points): 13 s on 4 vCPUs (AMD EPYC).", "Our DFT code, r²SCAN DFPT Γ-point phonons, permittivity and Born charges with their ground state (12 atoms, 5×5×5 k-mesh, further k-points of its own for the field's response): 69 s on 16 vCPUs (AMD EPYC).", "pydefect, finite-size charge corrections, 26 runs: 2 to 3 s each on 4 vCPUs (AMD EPYC), summing to 53 s.", "Its runs, timed or not, include those on the perfect crystal, and the semilocal search for the defect's structures."]}}